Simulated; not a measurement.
{"fragment": "SiClF3", "formula": "SiClF3", "face": "NiSi(010)", "about": "Part of a network of reactions for the thermal atomic layer deposition of NiSi on itself. The slab was cut from the crystal at rev-vdW-DF2's lattice (a = 5.156, b = 3.364, c = 5.600 Å), and is 6.7 Å thick, with its lowest 40% of atoms held and Ni and Si outermost. In rev-vdW-DF2 its surface energy is 16% above that of the lowest face that was tried, (111), at chemical potentials midway between those of the film's equilibria with its two neighbouring solids. In rev-vdW-DF2's tests of this slab with Cl, CO and an adatom, a finer k-mesh than the energies' moved an energy of adsorption by up to 0.01 eV (0.9%), a wider cell (where the site was the same) by 0.05 eV (3.9%), and more held layers by 0.03 eV (2.3%), where the percentages are of those energies' mean size. Large adsorbates in the wide cell also shift the top atoms sideways, by up to 0.5 Å, which those tests don't cover. ", "method": "Plane-wave PAW DFT. rev-vdW-DF2 made the structures and vibrations, from starts that learned potentials proposed, and r²SCAN+rVV10, optB88-vdW and RPBE are single points on those structures. optB88-vdW is close kin to rev-vdW-DF2, so their agreement shows little, and RPBE has no dispersion, so it binds large fragments too weakly. A star marks what is adsorbed. Each fragment is alone in its cell on a clean face, where a film that grows is crowded and rough. Energies are electronic, with no zero-point energy unless they say so. The slab is Ni40Si40, with its lowest 32 atoms held, in a cell of 1.16 nm² by 25 Å, with a dipole correction. Its k-mesh is 2×2 shifted for structures and 3×3 shifted for energies, which are extrapolated from a Gaussian smearing of 0.2 eV. Each energy had a search for lower electronic states. rev-vdW-DF2's also tested for a magnet, and the other methods have spin only where it found one. Free molecules and solids were relaxed in rev-vdW-DF2 too, in cells and meshes of their own, and each method has one cutoff for them and the slab. Atoms count as bonded within 1.22 times the sum of their covalent radii plus 0.1 Å, and hollows of different stacking aren't told apart. Wavenumbers are with the slab held still, so by the reduced mass the stretch of a bond to one of its atoms is too low, by up to about half where that atom is much the lighter.", "search": "The learned potential PET-MAD relaxed 112 starts, which were made by bringing the free molecule down onto the face, so a form that lies behind a barrier isn't among them. It then tried 96 changes to the lowest. Another learned potential relaxed 144 more starts. DFT relaxed 5 of the proposed structures.", "known_errors": ["Against 9 binding energies of H, O and small molecules on Ru, Rh and Ir, derived from measurements, the mean absolute error was 0.33 eV (29% of the mean size) in rev-vdW-DF2, 0.49 (43%) in r²SCAN+rVV10, 0.33 (29%) in optB88-vdW and 0.29 (25%) in RPBE. In rev-vdW-DF2, all of them were too strong. RPBE's error is mostly that of NH₃ and two alkanes, which it binds too weakly or not at all. In rev-vdW-DF2, 7 differences between them of over 0.2 eV (0.61 on average) were 25% off, and 100% had the right sign. So rev-vdW-DF2 missed our pass mark (0.2 eV and 25%, with differences under 50% off and 85% right in sign). Trends between faces are barely tested. No measured case had a halogen, a precursor or a large ligand, or was on Mo or a compound.", "A random 75 early fragments were searched again, about three times as hard and from another seed. In rev-vdW-DF2 that found a state over 0.1 eV lower (3% of a mean formation energy) in 6 of them, by at most 0.8 eV. The larger ones among them had had about 50 to 65 starts on PET-MAD, where later ones have 112."], "adsorption_energy_eV": {"reaction": "SiClF3(g) → SiClF3*", "rev-vdW-DF2": -0.26, "r²SCAN+rVV10": -0.32, "optB88-vdW": -0.34, "RPBE": 0.16, "range": "0.50 eV, 185% of their mean size (0.08 eV without RPBE)", "signs": "differ, but only by RPBE's"}, "formation_energy_eV": {"reaction": "3 HF(g) + SiH4(g) + HCl(g) → SiClF3* + 4 H2(g)", "rev-vdW-DF2": -4.89, "r²SCAN+rVV10": -5.3, "optB88-vdW": -5.16, "RPBE": -4.0, "range": "1.30 eV, 27% of their mean size (0.41 eV without RPBE)", "signs": "agree"}, "desorption": {"about": "Whole, by detailed balance with an ideal gas, assuming that every collision sticks with no barrier, on 15 sites a nm². It may react sooner. The adsorbate's atoms vibrate harmonically on a rigid slab, with imaginary modes and those under 50 cm⁻¹ raised to that, which understates the entropy of what is loosely bound.", "°C": [200, 300, 400], "rev-vdW-DF2_zero_point_change_on_adsorbing_eV": 0.02, "free_energy_of_adsorption_at_10_Pa_eV": {"rev-vdW-DF2": [0.9, 1.13, 1.35], "r²SCAN+rVV10": [0.83, 1.06, 1.28], "optB88-vdW": [0.82, 1.04, 1.27]}, "log10_rate_constant_per_s": {"rev-vdW-DF2": [13.5, 13.8, 13.9], "r²SCAN+rVV10": [12.8, 13.1, 13.4], "optB88-vdW": [12.6, 13.0, 13.3], "range": [0.9, 0.8, 0.6]}, "unbound_at_this_structure_or_too_weakly_bound_for_a_rate_in": ["RPBE"]}, "in_rev-vdW-DF2": {"bonded": "no bond to the slab", "bonds_to_the_slab_Å": "none, and the nearest contact is 3.30 Å", "own_bonds_Å": {"F1–Si2": 1.58, "Si2–F3": 1.58, "Si2–F4": 1.58, "Si2–Cl5": 2.02}, "bader_charge_e": -0.06, "bader_charges_e": {"F1": -0.85, "Si2": 3.22, "F3": -0.83, "F4": -0.84, "Cl5": -0.74}, "work_function_eV": {"clean": 5.01, "with_it": 4.99}, "largest_move_of_a_slab_atom_Å": 0.02, "wavenumbers_cm-1": "7 9 21 32 34 38 207 208 316 326 327 556 828 954 962", "poses_and_their_eV_above_it_on_the_structures_mesh": [["no bond to the slab", 0.0], ["no bond to the slab", 0.05]], "structure_Å": "F1 0.00 0.00 3.00; Si2 1.32 0.35 3.79; F3 1.00 0.30 5.34; F4 2.41 -0.75 3.48; Cl5 2.00 2.18 3.28"}, "run_times": ["a search for a fragment's poses with the learned potential PET-MAD (85 atoms): 1,440 s on 16 vCPUs (Intel Xeon).", "relaxations with a learned potential, and not DFT (85 atoms): 19 s on one shared H100.", "rev-vdW-DF2 relaxation of a slab, 6 runs (80 to 85 atoms): 40 to 1,023 s each on 16 vCPUs (AMD EPYC, Intel Xeon).", "rev-vdW-DF2 single point on a slab, with a search for lower electronic states, 3 runs (80 to 85 atoms): 38 to 545 s each on 16 vCPUs (AMD EPYC, Intel Xeon).", "r²SCAN+rVV10 single point on a slab, with a search for lower electronic states, 2 runs (80 to 85 atoms): 477 to 669 s each on 16 vCPUs (Intel Xeon).", "optB88-vdW single point on a slab, with a search for lower electronic states, 2 runs (80 to 85 atoms): 35 to 77 s each on 16 vCPUs (AMD EPYC, Intel Xeon).", "RPBE single point on a slab, with a search for lower electronic states, 2 runs (80 to 85 atoms): 28 to 57 s each on 16 vCPUs (AMD EPYC).", "rev-vdW-DF2 force constants of an adsorbate by finite differences in the DFT code (85 atoms): 454 s on 16 vCPUs (AMD EPYC)."]}